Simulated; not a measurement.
{"formula": "Ba4Y2Cu5FeO14", "space_group": "Cmmm", "property": "electric field gradients and quadrupole couplings", "method": {"name": "r²SCAN+U (U = 3 eV on Cu and 2.5 eV on Fe)", "program": "dft", "known_error": "In our tests on 74 crystals, none a known magnet or with a U, 83 quadrupole couplings lay typically 10% from the measured ones, but small ones can be far off, and in four salts with nearly degenerate d orbitals Fe's Mössbauer splittings were mostly 1.6 to 3 times too large."}, "notes": ["The gradients are for atoms at rest. Vzz is the tensor's principal value of largest size. A coupling is the size of eQVzz/h, for the isotope's tabulated quadrupole moment Q (Stone, IAEA, INDC(NDS)-0833, 2021). A site's number counts its element's sites in the structure's order.", "The gradients are those of the magnetic state, whose order, uneven filling of the orbitals or slight distortion can give a site a gradient or an asymmetry that the structure's symmetry forbids. Where it makes a site's atoms differ, the largest is given. An NQR line leaves out the hyperfine field of that order, which would split it.", "The remaining notes are on the crystal's structure and ground state.", "r²SCAN+U can choose the wrong magnetic order, or give one to a crystal that really has none."], "caution": "Some of these results are doubtful; see the notes after them.", "structure": {"cell": {"a": 7.732, "b": 23.451, "c": 3.842}, "sites": [["Ba", "8p", 0.2486, 0.4067, 0], ["Y", "4e", 0.25, 0.25, 0], ["Cu", "2c", 0.5, 0, 0.5], ["Cu", "4j", 0, 0.1792, 0.5], ["Cu", "4j", 0, 0.3213, 0.5], ["Fe", "2d", 0, 0, 0.5], ["O", "4h", 0.2483, 0, 0.5], ["O", "4i", 0, 0.1893, 0], ["O", "4i", 0, 0.3109, 0], ["O", "4j", 0, 0.0777, 0.5], ["O", "4j", 0, 0.4209, 0.5], ["O", "8q", 0.25, 0.1894, 0.5]], "relaxed_in": "r²SCAN+U (U = 3 eV on Cu and 2.5 eV on Fe)", "starting_structure": "a calculated one from the Materials Project"}, "values": {"sites": {"Ba": {"Vzz_1e21_V_per_m2": 8.93, "asymmetry": 0.94, "isotope": "137Ba", "quadrupole_coupling_size_MHz": 50.9, "highest_NQR_line_MHz": 29.0}, "Y": {"Vzz_1e21_V_per_m2": -1.87, "asymmetry": 0.69}, "Cu1": {"Vzz_1e21_V_per_m2": 7.27, "asymmetry": 0.81, "Vzz_axis": "along a (towards a neighbouring O)", "isotope": "63Cu", "quadrupole_coupling_size_MHz": 38.7, "highest_NQR_line_MHz": 21.4}, "Cu2": {"Vzz_1e21_V_per_m2": -9.71, "asymmetry": 0.01, "Vzz_axis": "along b", "isotope": "63Cu", "quadrupole_coupling_size_MHz": 51.7, "highest_NQR_line_MHz": 25.8}, "Cu3": {"Vzz_1e21_V_per_m2": -9.26, "asymmetry": 0.02, "Vzz_axis": "along b", "isotope": "63Cu", "quadrupole_coupling_size_MHz": 49.2, "highest_NQR_line_MHz": 24.6}, "Fe": {"Vzz_1e21_V_per_m2": 7.1, "asymmetry": 0.04}, "O1": {"Vzz_1e21_V_per_m2": 15.8, "asymmetry": 0.54, "isotope": "17O", "quadrupole_coupling_size_MHz": 9.76, "highest_NQR_line_MHz": 2.79}, "O2": {"Vzz_1e21_V_per_m2": 10.6, "asymmetry": 0.24, "isotope": "17O", "quadrupole_coupling_size_MHz": 6.53, "highest_NQR_line_MHz": 1.94}, "O3": {"Vzz_1e21_V_per_m2": 10.4, "asymmetry": 0.26, "isotope": "17O", "quadrupole_coupling_size_MHz": 6.43, "highest_NQR_line_MHz": 1.9}, "O4": {"Vzz_1e21_V_per_m2": 7.31, "asymmetry": 0.61, "isotope": "17O", "quadrupole_coupling_size_MHz": 4.52, "highest_NQR_line_MHz": 1.28}, "O5": {"Vzz_1e21_V_per_m2": 13.4, "asymmetry": 0.31, "isotope": "17O", "quadrupole_coupling_size_MHz": 8.31, "highest_NQR_line_MHz": 2.45}, "O6": {"Vzz_1e21_V_per_m2": 10.6, "asymmetry": 0.24, "isotope": "17O", "quadrupole_coupling_size_MHz": 6.53, "highest_NQR_line_MHz": 1.94}}}, "ground_state": {"method": "r²SCAN+U", "program": "dft", "energy_above_hull_meV_per_atom": 31, "magnetic_order": "antiferromagnetic"}, "notes_on_the_results": {"notes": ["By Löwdin's projections, Cu1's d orbitals hold 9.28 electrons, and dxy + dx²−y² − (dxz + dyz)/2 − dz² is +0.24, with z along the axis of Vzz; Cu2's d orbitals hold 9.32 electrons, and dxy + dx²−y² − (dxz + dyz)/2 − dz² is −0.55, with z along the axis of Vzz; Cu3's d orbitals hold 9.32 electrons, and dxy + dx²−y² − (dxz + dyz)/2 − dz² is −0.53, with z along the axis of Vzz. These counts move charge from anions to cations, so they compare only between sites with like neighbours, and to about 0.03 electron. A positive imbalance makes Vzz more positive, but uneven p orbitals, which aren't counted, often outweigh it.", "At Ba, Y, Fe, O1, O2, O3, O4, O5 and O6, a coarser mesh of k-points may change the gradient by up to a quarter, or by 0.04 × 10²¹ V/m² where it is small.", "Where the asymmetry is near 1, Vzz's sign and axis say little.", "The remaining notes are on the crystal's structure and ground state.", "The crystal's relaxation began in space group C2/m with 26 atoms in the primitive cell, and ended within 0.03 Å of the higher symmetry of space group Cmmm.", "The electrons with a U may settle in several states, and this is the lowest that a search found in this cell.", "The crystal comes out as a metal with its U, which suits insulators: a U favours moments, and an order of charges or orbitals that would open a gap can be missed."]}, "run_times": {"this_property": ["r²SCAN+U single point with electric field gradients, 2 runs (52 atoms, spin-polarised): 7.3 min (72 k-points) and 21 min (192 k-points) on 16 vCPUs (Intel Xeon).", "r²SCAN+U single point (52 atoms, 135 k-points, spin-polarised): 16 min on 16 vCPUs (Intel Xeon).", "Together these used 12 vCPU-hours."]}}